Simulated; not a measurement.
{"formula": "Ba2Pt", "space_group": "R-3m", "property": "vacancy", "of": {"defect": "Ba vacancy", "charge": 0}, "method": {"name": "r²SCAN+rVV10 supercell, relaxed in a fixed cell", "program": "dft", "known_error": "In 25 pure metals the vacancy's energy was 0.3 eV from the measured one on average and up to 1.1 eV off; no alloy or metallic compound was checked, and of magnetic compounds only two oxides, whose O vacancies were 0.3 and 0.9 eV too high."}, "notes": ["It is in a supercell of 48 atoms that repeats every 12.9 Å.", "In the compound the chemical potential of Ba is at most its element's, and wherever it is lower, the vacancy costs less by as much.", "The values leave out spin–orbit coupling."], "caution": "The crystal's structure or ground state is in some doubt; see the notes after the results.", "structure": {"cell": {"a": 4.553, "c": 22.26}, "sites": [["Ba", "6c", 0, 0, 0.2583], ["Pt", "3a", 0, 0, 0]], "relaxed_in": "r²SCAN+rVV10", "starting_structure": "a calculated one from the Materials Cloud three-dimensional crystals database, as copied in the data set Massive Atomic Diversity"}, "values": {"formation_energy_with_its_atom_put_in_its_element_eV": 2.56, "the_same_with_no_atom_moved_eV": 2.66, "element_as": "bcc Ba (space group Im-3m)", "change_of_net_moment_muB": 0.0}, "ground_state": {"method": "r²SCAN+rVV10", "program": "dft", "energy_above_hull_meV_per_atom": 0, "magnetic_order": "none"}, "notes_on_the_results": {"notes": ["Relaxing moves the nearest atoms: 3 Pt by 0.05 Å outwards.", "A learned potential (PET-OMat) gave DFT its first guess, and found no other low minimum by pushing the atoms around this vacancy.", "The remaining notes are on the crystal's structure and ground state.", "Only estimates put some other structures of this formula higher, so one may still be lower. They rest partly on a stored DFT result in the DFT code's r²SCAN, shifted by a fit to the scale of the DFT code's r²SCAN+rVV10, and partly on a structure that a learned potential relaxed, and DFT didn't."]}, "run_times": {"this_property": ["The learned potential PET-OMat, relaxations of a supercell with a vacancy (47 atoms, 1 defect position): 27 s on 16 vCPUs (AMD EPYC).", "r²SCAN+rVV10 relaxation in a fixed cell, 2 runs (3×3×3 k-mesh): 57 s (47 atoms, 4 steps) and 76 s (48 atoms, 3 steps) on 16 vCPUs (AMD EPYC).", "r²SCAN+rVV10 single point, 4 runs (47 atoms): from 41 s (3×3×3 k-mesh) to 15 min (3×3×3 k-mesh, spin-polarised) on 16 vCPUs (AMD EPYC), summing to 28 min.", "r²SCAN+rVV10 single point, 2 runs (3 atoms): 8 s (432 k-points) and 30 s (1,280 k-points) on 4 vCPUs (AMD EPYC).", "Together these used 8.3 vCPU-hours.", "Its runs, timed or not, include those on the perfect crystal, but not any shared ones behind its element's energy."]}}